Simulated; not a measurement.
{"formula": "Ge2ON2", "space_group": "Imm2", "property": "infrared spectrum", "method": {"name": "r²SCAN, from the harmonic vibrations at Γ and the Born charges", "program": "dft", "known_error": "In our tests of r²SCAN on 200 measured infrared and Raman lines of 41 crystals, half of the frequencies were within 1.6% and nine in ten within 7%, soft ones worst, but no intensity was compared with a measurement."}, "notes": ["By symmetry, the optical modes are 2A2, seen in Raman spectra alone; and 4A1 + 2B1 + 4B2, seen in both Raman and infrared spectra.", "Only a few kinds of bond are examined in naming a mode's motion, so it may also stretch others.", "The lines are at their harmonic, transverse frequencies. Stability away from Γ wasn't calculated. Intensities are areas, averaged over directions and for a mole of the formula as it's written. A relative one has the largest as 100, and is null where symmetry forbids the line. Brackets give the direction of the field that is absorbed. Only the main shares of the kinetic energy are given.", "The remaining notes are on the crystal's structure and ground state.", "The gap in r²SCAN is typically 20 to 30% too narrow, by our tests."], "caution": "The crystal's structure or ground state is in some doubt; see the notes after the results.", "structure": {"cell": {"a": 3.067, "b": 9.223, "c": 4.873}, "sites": [["Ge", "4d", 0, 0.1756, 0], ["O", "2a", 0, 0, 0.1405], ["N", "4d", 0, 0.2948, 0.3039]], "relaxed_in": "r²SCAN", "starting_structure": "a calculated one from the Alexandria database"}, "values": {"infrared_active_lines": 10, "strongest_line_cm-1": 744, "its_intensity_km_per_mol": 1433, "total_intensity_km_per_mol": 4314, "highest_polar_longitudinal_frequency_cm-1": 951, "lines": [{"frequency_cm-1": 192, "symmetry": "A2", "relative_intensity": null, "raman_active": true, "kinetic_energy": "Ge 90%"}, {"frequency_cm-1": 194, "symmetry": "B1 (∥ a)", "relative_intensity": 9, "raman_active": true, "kinetic_energy": "O 92%"}, {"frequency_cm-1": 221, "symmetry": "A1 (∥ c)", "relative_intensity": 0, "raman_active": true, "kinetic_energy": "N 45%, O 29%, Ge 26%"}, {"frequency_cm-1": 330, "symmetry": "A1 (∥ c)", "relative_intensity": 14, "raman_active": true, "kinetic_energy": "N 48%, Ge 46%"}, {"frequency_cm-1": 344, "symmetry": "B2 (∥ b)", "relative_intensity": 10, "raman_active": true, "kinetic_energy": "N 50%, Ge 50%"}, {"frequency_cm-1": 407, "symmetry": "B2 (∥ b)", "relative_intensity": 15, "raman_active": true, "kinetic_energy": "Ge 62%, N 37%"}, {"frequency_cm-1": 503, "symmetry": "A1 (∥ c)", "relative_intensity": 8, "raman_active": true, "kinetic_energy": "O 56%, Ge 41%"}, {"frequency_cm-1": 744, "symmetry": "B1 (∥ a)", "relative_intensity": 100, "raman_active": true, "kinetic_energy": "N 84%, Ge 16%", "motion": "stretches Ge–N"}, {"frequency_cm-1": 786, "symmetry": "A2", "relative_intensity": null, "raman_active": true, "kinetic_energy": "N 90%", "motion": "stretches Ge–N"}, {"frequency_cm-1": 791, "symmetry": "B2 (∥ b)", "relative_intensity": 71, "raman_active": true, "kinetic_energy": "N 47%, O 42%", "motion": "stretches Ge–O and Ge–N"}, {"frequency_cm-1": 800, "symmetry": "A1 (∥ c)", "relative_intensity": 70, "raman_active": true, "kinetic_energy": "N 89%", "motion": "stretches Ge–N"}, {"frequency_cm-1": 907, "symmetry": "B2 (∥ b)", "relative_intensity": 5, "raman_active": true, "kinetic_energy": "N 51%, O 48%", "motion": "stretches Ge–O and Ge–N"}]}, "ground_state": {"method": "r²SCAN", "program": "dft", "energy_above_hull_meV_per_atom": 31, "magnetic_order": "none"}, "notes_on_the_results": {"notes": ["The Born charges, as means over directions and each element's atoms, are 3.32 for Ge, −1.99 for O and −2.33 for N. A line's dipole needn't follow from the mean Born charges, since their principal values run from −3.45 to −1.20 for O and from −2.85 to −1.30 for N.", "The remaining notes are on the crystal's structure and ground state.", "Another structure of this formula, a measured one (COD 1001224) in space group Cmc2_1, lies 26 meV per atom below the crystal."]}, "run_times": {"this_property": ["r²SCAN DFPT Γ-point phonons, permittivity and Born charges with their ground state (5 atoms, 128 k-points, further k-points of its own for the field's response): 35 s on 4 vCPUs (Intel Xeon)."]}}